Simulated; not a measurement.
{"formula": "La2Mg4RhIr", "space_group": "Amm2", "property": "surface energy and work function", "of": {"face": "(0 0 1)", "terminations": ["La, with 2 Mg at 1.01 Å beneath it as cut", "La, with 2 Mg at 1.06 Å beneath it as cut"]}, "method": {"name": "r²SCAN on a slab", "program": "dft", "known_error": "In our r²SCAN tests, work functions were 0.2 eV too low on average and up to 0.7 (37 faces of 16 crystals), and five elements' mean surface energies within 21% of measurement; compounds' are untested."}, "notes": ["The surface stress is rough: in our test on one face of a metal, it went from 0.8 to 1.9 N/m with the mesh and the thickness.", "The cut breaks 22.4 La–Mg (3.48 to 3.51 Å), 5.6 Mg–Mg (3.40 Å), 2.8 La–Ir (2.94 Å) and 2.8 La–Rh (2.76 Å) bonds per nm², for the two new faces together.", "The slab's two sides differ, so its energy and stress are their means, and any pair of numbers is in the order of the terminations.", "The slab is bare and stoichiometric. A learned potential (PET-OMat) chose its cut and starting positions, from which r²SCAN relaxed it, with its middle held. A reconstruction may have been missed, and no other thickness was tried.", "The values leave out spin–orbit coupling."], "structure": {"cell": {"a": 8.328, "b": 4.288, "c": 10.283}, "sites": [["La", "2a", 0, 0, 0], ["La", "2b", 0.5, 0, 0.1169], ["Mg", "4c", 0.1947, 0, 0.7148], ["Mg", "4c", 0.3063, 0, 0.3966], ["Rh", "2a", 0, 0, 0.2681], ["Ir", "2b", 0.5, 0, 0.8313]], "relaxed_in": "r²SCAN", "starting_structure": "a calculated one from the Open Quantum Materials Database", "slab": {"atoms": 24, "thickness_A": 15.4, "surface_cell": {"a": 4.29, "b": 8.33, "gamma": 90.0}}}, "values": {"mean_surface_energy_J_per_m2": 0.82, "work_function_eV": [2.67, 2.67], "mean_tensile_surface_stress_averaged_over_directions_N_per_m": 1.5, "outer_atoms_move_out_from_slab_middle_A": [{"La": 0.06}, {"La": 0.01}]}, "ground_state": {"method": "r²SCAN", "program": "dft", "energy_above_hull_meV_per_atom": 5, "magnetic_order": "none"}, "notes_on_the_results": {"notes": ["Another cut of this face gives 0.86 J/m², as the mean of its two sides."]}, "run_times": {"this_property": ["The learned potential PET-OMat, first guess at the structure, which DFT may not use (8 atoms): 12 s on 4 vCPUs (Intel Xeon).", "The learned potential PET-OMat, screening and relaxations of candidate slabs, 3 runs (at most 112 atoms): from 27 s (1 face) to 3.0 min (13 faces) on 16 vCPUs, summing to 4.0 min.", "r²SCAN relaxation in a fixed cell, 5 runs (cell with vacuum): from 48 s (16 atoms, 81 k-points, 5 steps) to 4.5 min (32 atoms, 36 k-points, 10 steps) on 16 vCPUs, summing to 11 min.", "r²SCAN single point, 10 runs: from 27 s (8 atoms, 1,352 k-points) to 3.6 min (48 atoms, 52 k-points, cell with vacuum) on 16 vCPUs, summing to 15 min.", "Together these used 8.0 vCPU-hours.", "These runs were for 5 cuts of its faces together."]}}